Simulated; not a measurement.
{"material": "amorphous SiO₂/largely crystalline HfO₂ with an oxide layer of 50% Mo and 50% Yb", "family": "dipole layers between amorphous silica and largely crystalline hafnia", "design": {"dopant": "Yb", "codopant": "Mo", "share": 50}, "added_cations_1e14_per_cm2": {"Mo": 3.63, "Yb": 3.63}, "method": "Learned potentials made this structure. NEP89 quenched the two films, and PET-MAD relaxed them, and then, with every mass set to 25 u, melted the middle of the stack at 5000 K, held it at 3200 K for 4.5 ps, cooled it to 1400 K in 9 ps and then to 100 K, and relaxed it. r²SCAN in VASP at 420 eV (PAW, Γ point, dipole correction) then relaxed it for up to 12 steps, towards 0.12 eV/Å. Atoms tagged 0 stayed where the potentials put them, and those tagged 2 moved as one body. A threshold shift is the vacuum step of a blank, which is the same stack with a layer of HfO₂, less this stack's. The learned potential is poor for open 4f shells, so it melted Lu in place of Yb, and only the DFT relaxation tells the two apart. There Yb is trivalent, with its 4f electrons held in the core, so their levels are left out of the gap. Our DFT code has no PAW file of Eu, Gd or Yb with 4f in the core, so VASP calculated these cells. The undoped ones are our DFT code's.", "check_against_measurements": "This method missed its check: for six elements, differences between mean shifts were 0.32 V off, where 0.25 was allowed and predicting no change gives 0.44. That supports a large change's direction, and not its size. The other quantities are unchecked. No measured shift was compared for Mo. No measured shift was compared for Yb.", "limits": "There is no silicon channel, gate metal or fixed charge, and the layer was put at the interface by hand. The potentials have no explicit long-range electrostatics. PET-MAD's energies favour large dipoles more than r²SCAN's do, so it probably exaggerates differences between layers. The slab's free faces can set its gap. The melt's height is fixed by an assumed volume for each oxide, which the added thickness mostly repeats.", "note": "This is one small glass. Its step scatters from glass to glass by 0.6 to 1.2 V, depending on the layer, so only the mean of many is a prediction. A state's shares are of its weight inside VASP's PAW spheres, and another division would give other shares.", "zero_of_the_shifts": "The blank only adds HfO₂ to HfO₂, which should shift nothing, yet its vacuum step lies 0.26 ± 0.05 V from that of the stack with no layer, for an unknown cause. So the zero of these shifts is unsure by about that much, and those from the blank were mostly more negative than the measured ones. This layer's mean shift is negative from the blank and positive from the stack with no layer, so the calculation doesn't show which way it moves a threshold.", "threshold_shift_of_all_cells_V": {"mean": -0.118, "standard_error": 0.078, "cells": 128, "mean_from_the_stack_with_no_layer": 0.147}, "r2SCAN": {"vacuum_step_hafnia_less_silica_eV": -1.073, "slab_gap_eV": 2.805, "highest_filled_state_shares": {"O": 0.94, "Si": 0.0, "Hf": 0.06, "Mo": 0.0, "Yb": 0.0}, "lowest_empty_state_shares": {"O": 0.23, "Si": 0.0, "Hf": 0.0, "Mo": 0.69, "Yb": 0.08}, "threshold_shift_V": -0.296, "largest_force_left_eV_per_angstrom": 0.276, "dopants": {"Mo": {"effective_coordination_number": 4.26, "oxygen_bond_angstrom": 1.802, "share_of_its_oxygens_on_Si": 0.12, "share_of_its_oxygens_on_Hf": 0.24}, "Yb": {"effective_coordination_number": 5.84, "oxygen_bond_angstrom": 2.243, "share_of_its_oxygens_on_Si": 0.25, "share_of_its_oxygens_on_Hf": 0.25}}, "Si_O_Si_bridges": 46, "oxygens_on_one_Si": 5, "O_O_bonds": 0}, "structure_from_the_learned_potentials": {"cell_angstrom": [10.5, 10.5, 30.0], "elements": "O O Si O O O O Si Si O O Si O O O Si O O Si Si Si O O Si O O O Si O O Si Si O O O O O Si Si O O O Si Si O O Si O O Si O O O O O O O O O Si O Si Si O O O O Si Si O O Si Hf O O O Hf Hf O O O Hf O Hf O Hf Hf O O Hf Hf O O O O Hf O O O O Hf Hf O Hf Hf O O O O O O O O O Hf Hf Hf Hf O O O O O Hf O O Hf O O O O Hf O O O Hf Hf O O O Hf O O O Mo O O Yb O O O O O Yb O O Yb O Yb O Mo O Mo O O O O Mo O O", "tags": "10001011101011000110110111110011001110110101000100010101111001010000100011221212111121222222212221121212211211221112122212211111111212221122122111111111111111111111111111", "positions_angstrom": [[7.643, 4.168, 10.046], [0.514, 7.755, 8.041], [7.578, 5.099, 6.079], [5.448, 2.96, 7.434], [10.057, 1.05, 11.224], [6.96, 9.418, 5.862], [10.201, 7.23, 12.827], [9.179, 4.598, 10.37], [2.557, 0.584, 9.426], [1.35, 4.02, 5.495], [1.214, 9.518, 13.02], [0.034, 3.964, 6.479], [1.316, 1.594, 9.321], [3.862, 9.267, 12.75], [3.249, 5.728, 5.725], [6.077, 6.374, 8.333], [7.47, 6.648, 5.506], [9.738, 5.967, 9.665], [10.282, 1.715, 9.772], [3.808, 7.034, 6.489], [6.197, 3.596, 10.466], [8.78, 1.205, 15.065], [5.039, 7.69, 5.66], [8.755, 0.246, 11.737], [1.382, 5.484, 12.198], [7.89, 10.292, 10.46], [6.344, 1.975, 10.407], [5.386, 6.189, 11.383], [6.71, 7.757, 7.766], [0.316, 5.029, 7.671], [6.528, 0.433, 9.856], [2.416, 9.344, 11.974], [4.504, 6.445, 7.863], [2.979, 3.756, 7.566], [9.986, 3.292, 9.837], [2.609, 0.096, 10.967], [1.829, 5.575, 21.169], [4.164, 3.02, 8.39], [10.4, 5.623, 12.942], [10.144, 8.702, 14.982], [4.05, 3.232, 5.242], [1.874, 6.006, 9.59], [5.555, 2.891, 5.827], [10.33, 8.73, 13.401], [9.461, 0.794, 8.673], [3.743, 1.508, 8.799], [9.966, 0.881, 7.144], [5.423, 10.028, 10.693], [0.534, 10.145, 6.831], [2.902, 4.169, 5.975], [2.411, 9.718, 8.57], [6.072, 6.24, 9.915], [6.595, 4.036, 5.315], [5.416, 1.88, 13.833], [0.008, 2.388, 6.867], [6.151, 9.808, 13.461], [5.822, 7.67, 11.892], [3.801, 5.992, 11.409], [2.128, 7.96, 11.206], [0.559, 6.25, 8.682], [9.084, 4.483, 5.914], [5.421, 9.231, 12.141], [1.488, 8.949, 7.485], [4.783, 3.835, 9.667], [8.576, 0.774, 6.334], [6.12, 1.372, 5.652], [6.996, 5.216, 7.615], [7.029, 0.372, 6.588], [2.256, 6.345, 11.137], [2.605, 8.134, 6.599], [6.599, 0.377, 8.212], [6.583, 7.89, 6.142], [9.608, 7.198, 16.21], [2.404, 9.067, 21.084], [6.526, 5.539, 24.75], [1.607, 0.291, 22.944], [6.192, 3.915, 20.841], [2.718, 9.038, 23.225], [5.077, 2.302, 20.48], [9.384, 3.789, 22.745], [7.334, 3.802, 19.21], [3.412, 2.025, 19.349], [9.805, 0.25, 19.262], [1.115, 3.731, 20.7], [4.084, 2.041, 24.714], [3.468, 9.311, 19.268], [0.132, 0.287, 24.331], [4.137, 0.291, 22.75], [9.333, 2.04, 24.705], [2.721, 2.04, 23.234], [7.968, 5.538, 23.222], [9.331, 5.543, 24.701], [6.528, 9.034, 24.75], [4.711, 0.397, 19.031], [1.275, 2.039, 24.758], [5.383, 0.285, 24.334], [4.135, 3.788, 22.75], [8.947, 5.404, 17.099], [3.515, 9.121, 17.23], [6.854, 3.786, 22.943], [6.199, 7.194, 20.818], [5.381, 7.286, 24.328], [6.125, 5.067, 16.088], [5.382, 3.787, 24.335], [7.97, 2.038, 23.227], [3.578, 2.357, 17.267], [2.994, 7.97, 15.078], [1.604, 3.789, 22.944], [7.678, 5.542, 21.152], [7.557, 9.072, 21.117], [9.382, 7.287, 22.738], [6.854, 0.287, 22.94], [10.419, 8.968, 20.894], [5.153, 5.552, 20.508], [8.885, 2.224, 19.518], [0.129, 3.788, 24.333], [8.87, 8.853, 19.549], [2.718, 5.54, 23.228], [1.274, 5.541, 24.752], [9.386, 0.292, 22.743], [9.97, 6.95, 19.527], [4.132, 7.286, 22.744], [6.527, 2.035, 24.754], [6.165, 0.293, 20.464], [10.399, 2.054, 20.9], [2.379, 2.009, 21.163], [0.813, 0.286, 20.753], [7.542, 1.929, 21.075], [9.912, 4.088, 19.608], [7.826, 1.256, 12.596], [2.247, 3.621, 19.16], [0.129, 7.288, 24.325], [2.123, 0.384, 19.189], [1.601, 7.289, 22.933], [4.084, 9.036, 24.7], [7.968, 9.037, 23.22], [8.542, 5.503, 19.088], [7.383, 0.098, 18.945], [6.852, 7.288, 22.932], [1.276, 9.035, 24.75], [1.19, 7.367, 20.558], [9.333, 9.039, 24.695], [4.083, 5.541, 24.705], [0.929, 2.753, 15.959], [6.234, 6.637, 15.326], [7.345, 3.135, 14.708], [7.942, 6.951, 14.966], [9.303, 3.528, 15.808], [8.902, 2.219, 17.514], [0.999, 6.807, 16.678], [2.933, 0.805, 15.073], [5.111, 8.844, 20.392], [5.634, 8.087, 16.112], [8.368, 0.218, 16.971], [2.29, 7.63, 18.892], [3.393, 3.644, 14.735], [4.443, 9.696, 15.136], [6.484, 0.312, 15.794], [5.426, 3.988, 14.127], [9.136, 9.519, 12.662], [2.706, 7.416, 16.742], [9.008, 8.653, 17.45], [7.071, 1.268, 14.299], [5.882, 4.572, 11.858], [3.72, 6.077, 16.918], [5.34, 6.196, 13.858], [7.355, 7.25, 19.186], [2.645, 2.407, 15.763], [9.343, 4.815, 11.971], [10.176, 5.12, 14.456]]}, "structure_after_r2SCAN": {"cell_angstrom": [10.5, 10.5, 30.0], "elements": "O O Si O O O O Si Si O O Si O O O Si O O Si Si Si O O Si O O O Si O O Si Si O O O O O Si Si O O O Si Si O O Si O O Si O O O O O O O O O Si O Si Si O O O O Si Si O O Si Hf O O O Hf Hf O O O Hf O Hf O Hf Hf O O Hf Hf O O O O Hf O O O O Hf Hf O Hf Hf O O O O O O O O O Hf Hf Hf Hf O O O O O Hf O O Hf O O O O Hf O O O Hf Hf O O O Hf O O O Mo O O Yb O O O O O Yb O O Yb O Yb O Mo O Mo O O O O Mo O O", "tags": "10001011101011000110110111110011001110110101000100010101111001010000100011221212111121222222212221121212211211221112122212211111111212221122122111111111111111111111111111", "positions_angstrom": [[7.68, 4.222, 9.994], [0.514, 7.755, 8.041], [7.578, 5.099, 6.079], [5.448, 2.96, 7.434], [10.076, 1.037, 11.202], [6.96, 9.418, 5.862], [10.208, 7.267, 12.775], [9.199, 4.616, 10.354], [2.557, 0.593, 9.411], [1.35, 4.02, 5.495], [1.228, 9.526, 12.989], [0.034, 3.964, 6.479], [1.313, 1.595, 9.269], [3.878, 9.359, 12.731], [3.249, 5.728, 5.725], [6.077, 6.374, 8.333], [7.47, 6.648, 5.506], [9.751, 5.988, 9.658], [10.294, 1.723, 9.76], [3.808, 7.034, 6.489], [6.224, 3.648, 10.394], [8.749, 1.299, 14.983], [5.039, 7.69, 5.66], [8.756, 0.266, 11.723], [1.422, 5.532, 12.176], [7.861, 10.291, 10.472], [6.438, 2.044, 10.32], [5.45, 6.259, 11.474], [6.71, 7.757, 7.766], [0.316, 5.029, 7.671], [6.544, 0.498, 9.832], [2.431, 9.377, 11.949], [4.504, 6.445, 7.863], [2.979, 3.756, 7.566], [10.009, 3.301, 9.833], [2.58, 0.141, 10.958], [1.786, 5.651, 21.008], [4.164, 3.02, 8.39], [10.442, 5.663, 12.904], [10.218, 8.721, 14.963], [4.05, 3.232, 5.242], [1.89, 6.022, 9.575], [5.555, 2.891, 5.827], [10.345, 8.755, 13.374], [9.461, 0.794, 8.673], [3.743, 1.508, 8.799], [9.966, 0.881, 7.144], [5.354, 10.229, 10.652], [0.534, 10.145, 6.831], [2.902, 4.169, 5.975], [2.411, 9.718, 8.57], [6.07, 6.198, 9.926], [6.595, 4.036, 5.315], [5.384, 1.942, 13.689], [0.008, 2.388, 6.867], [6.188, 9.9, 13.368], [5.8, 7.875, 11.63], [3.851, 6.015, 11.409], [2.195, 7.989, 11.174], [0.559, 6.25, 8.682], [9.084, 4.483, 5.914], [5.411, 9.37, 12.044], [1.488, 8.949, 7.485], [4.777, 3.842, 9.642], [8.576, 0.774, 6.334], [6.12, 1.372, 5.652], [6.996, 5.216, 7.615], [7.029, 0.372, 6.588], [2.321, 6.37, 11.109], [2.605, 8.134, 6.599], [6.599, 0.377, 8.212], [6.583, 7.89, 6.142], [9.678, 7.244, 16.195], [2.355, 9.142, 20.936], [6.45, 5.61, 24.583], [1.53, 0.362, 22.777], [6.148, 3.994, 20.68], [2.642, 9.109, 23.059], [5.031, 2.421, 20.273], [9.307, 3.861, 22.579], [7.32, 3.889, 19.076], [3.351, 2.09, 19.19], [9.748, 0.336, 19.141], [1.082, 3.8, 20.554], [4.007, 2.112, 24.548], [3.428, 9.391, 19.136], [0.055, 0.359, 24.164], [4.06, 0.363, 22.583], [9.256, 2.112, 24.539], [2.644, 2.112, 23.068], [7.891, 5.61, 23.056], [9.254, 5.615, 24.535], [6.451, 9.105, 24.584], [4.658, 0.471, 18.916], [1.198, 2.11, 24.591], [5.306, 0.357, 24.168], [4.058, 3.859, 22.584], [8.907, 5.482, 16.993], [3.605, 9.131, 17.112], [6.777, 3.858, 22.776], [6.162, 7.274, 20.664], [5.305, 7.357, 24.162], [6.075, 5.33, 15.748], [5.305, 3.858, 24.169], [7.893, 2.109, 23.061], [3.496, 2.36, 17.105], [3.127, 7.911, 14.997], [1.528, 3.86, 22.778], [7.631, 5.623, 21.004], [7.504, 9.151, 20.97], [9.305, 7.359, 22.572], [6.778, 0.359, 22.774], [10.381, 9.042, 20.74], [5.127, 5.635, 20.358], [8.862, 2.335, 19.408], [0.053, 3.86, 24.167], [8.829, 8.927, 19.419], [2.641, 5.612, 23.062], [1.197, 5.613, 24.585], [9.309, 0.364, 22.577], [9.952, 7.025, 19.368], [4.056, 7.358, 22.578], [6.45, 2.106, 24.588], [6.124, 0.357, 20.288], [10.373, 2.128, 20.764], [2.345, 2.072, 21.005], [0.769, 0.357, 20.593], [7.488, 1.996, 20.916], [9.877, 4.18, 19.508], [7.852, 1.338, 12.534], [2.169, 3.661, 18.992], [0.052, 7.36, 24.159], [2.077, 0.442, 19.034], [1.524, 7.36, 22.767], [4.008, 9.108, 24.534], [7.891, 9.109, 23.054], [8.515, 5.583, 18.975], [7.326, 0.112, 18.788], [6.775, 7.359, 22.766], [1.199, 9.107, 24.584], [1.15, 7.444, 20.413], [9.257, 9.111, 24.529], [4.006, 5.613, 24.539], [0.874, 2.755, 15.745], [6.389, 6.802, 14.886], [7.287, 3.22, 14.622], [8.13, 7.02, 14.782], [9.262, 3.558, 15.682], [8.888, 2.304, 17.42], [1.061, 6.802, 16.578], [2.908, 0.846, 14.869], [5.071, 8.906, 20.235], [5.753, 8.162, 15.762], [8.384, 0.298, 16.865], [2.256, 7.723, 18.758], [3.366, 3.702, 14.587], [4.42, 9.761, 15.02], [6.445, 0.39, 15.703], [5.401, 4.029, 13.95], [9.132, 9.562, 12.682], [2.772, 7.407, 16.674], [9.01, 8.724, 17.348], [7.028, 1.335, 14.206], [5.906, 4.503, 11.792], [3.771, 6.082, 16.966], [5.608, 6.24, 13.321], [7.341, 7.324, 19.06], [2.601, 2.443, 15.578], [9.382, 4.841, 11.95], [10.216, 5.158, 14.415]]}, "run_times": ["melt and quench of 2 cells with the learned potential PET-MAD, 64 runs (170 atoms): 2,215 to 4,688 s each on 4 vCPUs (AMD EPYC, Intel Xeon).", "r²SCAN relaxation in VASP, 128 runs (170 atoms): 1,305 to 7,396 s each on 16 vCPUs (AMD EPYC, Intel Xeon).", "HSE06 single point in VASP, 4 runs (170 atoms): 1,923 to 3,424 s each on 16 vCPUs (AMD EPYC, Intel Xeon)."]}